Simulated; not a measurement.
{"formula": "Sr2ScPd3Sb4", "space_group": "P-4m2", "property": "electric field gradients and quadrupole couplings", "method": {"name": "r²SCAN", "program": "our DFT code", "known_error": "In our tests on 74 crystals, 83 quadrupole couplings of various elements lay typically 10% from the measured ones, and within 25% four times in five, though small ones can be far off."}, "notes": ["The gradients are for atoms at rest. Vzz is the tensor's principal value of largest size. A coupling is the size of eQVzz/h, for the isotope's tabulated quadrupole moment Q (Stone, IAEA, INDC(NDS)-0833, 2021). A site's number counts its element's sites in the structure's order.", "Spin–orbit coupling is left out, which can move the gradients at and beside Sb. In our tests it moved some heavy elements' by next to nothing, and Bi's in Bi₂Se₃ by over half."], "caution": "Some of these results are doubtful; see the notes after them.", "values": {"sites": {"Sr": {"Vzz_1e21_V_per_m2": 1.98, "asymmetry": 0.35, "isotope": "87Sr", "quadrupole_coupling_size_MHz": 14.6, "highest_NQR_line_MHz": 2.4}, "Sc": {"Vzz_1e21_V_per_m2": 0.37, "asymmetry": 0.0, "isotope": "45Sc", "quadrupole_coupling_size_MHz": 1.96, "highest_NQR_line_MHz": 0.419}, "Pd1": {"Vzz_1e21_V_per_m2": 0.57, "asymmetry": 0.0, "isotope": "105Pd", "quadrupole_coupling_size_MHz": 9.16, "highest_NQR_line_MHz": 2.75}, "Pd2": {"Vzz_1e21_V_per_m2": -5.65, "asymmetry": 0.14, "isotope": "105Pd", "quadrupole_coupling_size_MHz": 90.2, "highest_NQR_line_MHz": 27.0}, "Sb1": {"Vzz_1e21_V_per_m2": -24.4, "asymmetry": 0.0, "Vzz_axis": "along c", "isotope": "121Sb", "quadrupole_coupling_size_MHz": 320, "highest_NQR_line_MHz": 96.0}, "Sb2": {"Vzz_1e21_V_per_m2": -25.8, "asymmetry": 0.0, "Vzz_axis": "along c", "isotope": "121Sb", "quadrupole_coupling_size_MHz": 339, "highest_NQR_line_MHz": 102}, "Sb3": {"Vzz_1e21_V_per_m2": -15.8, "asymmetry": 0.67, "Vzz_axis": "at right angles to c", "isotope": "121Sb", "quadrupole_coupling_size_MHz": 207, "highest_NQR_line_MHz": 57.9}}}, "structure": {"cell": {"a": 4.573, "c": 11.722}, "sites": [["Sr", "2g", 0, 0.5, 0.259], ["Sc", "1a", 0, 0, 0], ["Pd", "1b", 0.5, 0.5, 0], ["Pd", "2g", 0, 0.5, 0.6254], ["Sb", "1c", 0.5, 0.5, 0.5], ["Sb", "1d", 0, 0, 0.5], ["Sb", "2g", 0, 0.5, 0.8568]], "relaxed_in": "r²SCAN", "starting_structure": "a calculated one from the Alexandria database"}, "ground_state": {"method": "r²SCAN", "program": "our DFT code", "energy_above_hull_meV_per_atom": 71, "magnetic_order": "none"}, "notes_on_the_results": {"notes": ["By Löwdin's projections, Sb1's p orbital along the axis of Vzz holds 1.32 electrons, and the two across it 1.03 each on average; Sb2's p orbital along the axis of Vzz holds 1.32 electrons, and the two across it 1.02 each on average; Sb3's p orbital along the axis of Vzz holds 1.37 electrons, and the two across it 1.28 each on average. These counts move charge from anions to cations, so they compare only between sites with like neighbours, and to about 0.03 electron. In our tests such counts followed large changes of a gradient, but not always those of about 10%.", "The gradient at Pd1 and Pd2 is what is left of large parts that cancel. In our repeats of gradients over 0.3 × 10²¹ V/m² that passed our other checks, our DFT code's and VASP's sizes differed by over a quarter at 3 of 36 sites of Pd and 12 of 55 of Pt.", "At Sr, Sc, Pd1 and Pd2, a coarser mesh of k-points may change the gradient by up to a quarter, or by 0.04 × 10²¹ V/m² where it is small."]}, "run_times": {"this_property": ["Our DFT code, r²SCAN single point with electric field gradients, 2 runs (10 atoms): 24 s (768 k-points) and 50 s (1,620 k-points) on 16 vCPUs (Intel Xeon).", "Our DFT code, r²SCAN single point (10 atoms, 384 k-points): 65 s on 4 vCPUs (Intel Xeon).", "Together these used 24 vCPU-minutes."]}}